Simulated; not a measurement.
{"material": "amorphous SiO₂/largely crystalline HfO₂ with an oxide layer of 75% Dy and 25% Ge", "family": "dipole layers between amorphous silica and largely crystalline hafnia", "design": {"dopant": "Ge", "codopant": "Dy", "share": 75}, "added_cations_1e14_per_cm2": {"Dy": 5.44, "Ge": 1.81}, "method": "Learned potentials made this structure. NEP89 quenched the two films, and PET-MAD relaxed them, and then, with every mass set to 25 u, melted the middle of the stack at 5000 K, held it at 3200 K for 4.5 ps, cooled it to 1400 K in 9 ps and then to 100 K, and relaxed it. r²SCAN in our DFT code at 500 eV (PAW, Γ point, dipole correction) then relaxed it for up to 12 steps, towards 0.12 eV/Å. Atoms tagged 0 stayed where the potentials put them, and those tagged 2 moved as one body. The undoped stacks' and crystalline oxides' values were calculated beforehand in our DFT code, with the same PAW files. A threshold shift is the vacuum step of a blank, which is the same stack with a layer of HfO₂, less this stack's. The learned potential is poor for open 4f shells, so it melted Y in place of Dy, and only the DFT relaxation tells the two apart. There Dy is trivalent, with its 4f electrons held in the core, so their levels are left out of the gap.", "check_against_measurements": "This method missed its check: for six elements, differences between mean shifts were 0.32 V off, where 0.25 was allowed and predicting no change gives 0.44. That supports a large change's direction, and not its size. The other quantities are unchecked. Measured with Dy alone, in other stacks: about −0.25 V from a 1 nm cap, of which an unknown share reached the interface (Van Elshocht et al., Journal of Vacuum Science and Technology B 27, 209, 2009). No measured shift was compared for Ge.", "limits": "There is no silicon channel, gate metal or fixed charge, and the layer was put at the interface by hand. The potentials have no explicit long-range electrostatics. PET-MAD's energies favour large dipoles more than r²SCAN's do, so it probably exaggerates differences between layers. The slab's free faces can set its gap. The melt's height is fixed by an assumed volume for each oxide, which the added thickness mostly repeats.", "note": "This is one small glass. Its step scatters from glass to glass by 0.6 to 1.2 V, depending on the layer, so only the mean of many is a prediction. A state's shares are as our DFT code divides it among the atoms, and another division would give other shares.", "caution": "Some of these results are doubtful; see the notes after them.", "zero_of_the_shifts": "The blank only adds HfO₂ to HfO₂, which should shift nothing, yet its vacuum step lies 0.26 ± 0.05 V from that of the stack with no layer, for an unknown cause. So the zero of these shifts is unsure by about that much, and those from the blank were mostly more negative than the measured ones.", "threshold_shift_of_all_cells_V": {"mean": -0.312, "standard_error": 0.073, "cells": 125, "mean_from_the_stack_with_no_layer": -0.043}, "left_out_of_the_mean_because": "the gap was under 0.2 eV", "r2SCAN": {"vacuum_step_hafnia_less_silica_eV": -1.059, "slab_gap_eV": 0.008, "highest_filled_state_shares": {"O": 0.91, "Si": 0.01, "Hf": 0.02, "Dy": 0.01, "Ge": 0.05}, "lowest_empty_state_shares": {"O": 0.96, "Si": 0.0, "Hf": 0.03, "Dy": 0.01, "Ge": 0.0}, "threshold_shift_V": 0.093, "largest_force_left_eV_per_angstrom": 0.119, "dopants": {"Dy": {"effective_coordination_number": 5.81, "oxygen_bond_angstrom": 2.273, "share_of_its_oxygens_on_Si": 0.46, "share_of_its_oxygens_on_Hf": 0.64}, "Ge": {"effective_coordination_number": 2.93, "oxygen_bond_angstrom": 1.79, "share_of_its_oxygens_on_Si": 0.67, "share_of_its_oxygens_on_Hf": 0.33}}, "Si_O_Si_bridges": 41, "oxygens_on_one_Si": 15, "O_O_bonds": 0}, "structure_from_the_learned_potentials": {"cell_angstrom": [10.5, 10.5, 29.0], "elements": "O Si Si Si O O O Si O O O O O O O Si O O Si Si O O Si O O Si O O Si O Si O Si O Si O O O Si O O O O O Si Si O O O Si O O O O Si O O Si O O O O O Si O Si O Si Si Si O O O O Hf O O O Hf Hf O Hf O Hf Hf O O Hf O O O O Hf O O O O Hf Hf O O O Hf O O Hf O O O O Hf O Hf Hf O O Hf Hf Hf O O O O O O O O O Hf O O Hf Hf Hf Hf O O O O Hf O O O O O O O Dy Dy O O O O Ge O Dy Dy Dy O Dy O O O O Ge", "tags": "000101011001010100111011011100010111100000010000100101010111101011000101121212111112222212121112122222221121222112121211212212111121221211222111111111111111111111111", "positions_angstrom": [[7.743, 0.365, 5.524], [9.655, 6.299, 8.142], [7.18, 1.645, 6.399], [6.599, 5.904, 13.697], [1.966, 5.513, 5.726], [2.644, 3.748, 9.666], [10.245, 7.582, 7.358], [1.456, 8.92, 10.013], [9.521, 1.832, 10.232], [6.762, 8.245, 5.329], [7.498, 1.3, 7.977], [5.432, 8.051, 16.063], [8.402, 5.485, 7.492], [5.226, 9.496, 11.873], [0.429, 5.288, 8.064], [5.798, 9.587, 16.383], [3.124, 0.401, 6.75], [3.268, 7.054, 7.488], [0.04, 5.962, 10.722], [2.729, 4.239, 11.206], [6.164, 6.288, 12.161], [9.973, 4.476, 5.772], [4.769, 6.311, 11.299], [3.752, 7.319, 11.976], [5.882, 6.712, 7.317], [2.185, 1.624, 12.562], [7.831, 6.926, 14.131], [7.117, 10.158, 10.114], [1.796, 0.036, 7.62], [5.55, 1.588, 6.199], [4.544, 6.226, 8.075], [1.092, 7.39, 10.313], [3.195, 3.532, 8.167], [9.381, 6.599, 9.67], [9.195, 3.211, 11.079], [8.982, 7.022, 19.117], [7.618, 3.518, 10.732], [1.057, 1.199, 8.515], [6.973, 10.341, 8.526], [4.412, 6.795, 5.19], [4.245, 4.676, 7.692], [9.366, 8.758, 5.338], [4.045, 2.17, 8.275], [4.24, 4.772, 11.453], [7.913, 9.271, 5.918], [8.308, 4.665, 6.095], [7.144, 5.593, 5.291], [2.264, 9.379, 8.666], [6.576, 1.351, 12.107], [2.872, 6.86, 5.91], [5.365, 10.351, 8.168], [4.838, 6.504, 9.651], [7.734, 9.245, 7.567], [2.42, 9.308, 11.253], [6.051, 6.814, 5.705], [1.347, 1.361, 11.203], [7.751, 3.126, 6.069], [6.668, 10.237, 11.712], [4.365, 7.333, 18.747], [2.987, 8.968, 13.706], [10.039, 6.408, 12.197], [1.903, 3.441, 7.155], [10.116, 4.368, 10.446], [0.908, 4.65, 6.632], [1.632, 5.397, 11.387], [3.653, 9.556, 12.326], [0.64, 10.018, 6.649], [0.274, 8.526, 6.158], [4.538, 0.976, 7.317], [0.364, 0.982, 10.002], [1.712, 7.989, 5.52], [7.766, 9.628, 12.702], [3.133, 1.643, 18.65], [2.219, 5.835, 21.989], [10.058, 2.421, 19.635], [10.192, 2.34, 21.782], [7.325, 4.453, 13.821], [2.22, 9.335, 21.992], [4.576, 2.532, 19.682], [5.293, 5.74, 19.637], [10.473, 8.606, 13.903], [2.469, 7.503, 18.382], [9.924, 0.407, 15.5], [3.686, 9.334, 23.389], [6.35, 0.591, 22.287], [7.466, 2.342, 21.99], [4.938, 5.84, 21.805], [6.35, 7.589, 22.288], [2.043, 0.802, 16.45], [4.981, 0.588, 23.762], [0.885, 4.006, 20.206], [7.796, 4.091, 23.806], [9.954, 8.073, 17.814], [6.332, 4.019, 20.087], [8.285, 1.767, 19.005], [7.463, 9.341, 21.992], [1.444, 8.713, 17.129], [3.686, 2.334, 23.389], [8.943, 2.339, 23.37], [10.235, 7.59, 23.737], [7.794, 0.592, 23.805], [10.191, 5.838, 21.782], [3.685, 5.834, 23.387], [4.938, 9.34, 21.806], [1.24, 7.324, 19.963], [0.511, 2.103, 15.79], [2.538, 7.584, 23.806], [10.068, 9.904, 18.441], [2.538, 4.084, 23.805], [4.981, 7.586, 23.762], [1.106, 0.584, 22.27], [10.383, 4.033, 15.626], [8.572, 8.828, 14.361], [1.106, 4.084, 22.267], [6.996, 10.17, 15.403], [2.537, 0.584, 23.81], [10.343, 5.691, 19.67], [8.943, 5.838, 23.37], [1.586, 5.126, 16.103], [0.926, 0.882, 20.174], [10.236, 4.086, 23.738], [3.097, 9.418, 19.09], [10.233, 0.589, 23.738], [4.981, 4.088, 23.764], [6.2, 7.628, 20.253], [4.939, 2.341, 21.806], [6.371, 9.652, 17.933], [9.198, 4.226, 18.952], [1.61, 0.226, 18.423], [3.515, 0.701, 12.534], [2.22, 2.333, 21.991], [3.936, 1.92, 16.543], [1.105, 7.585, 22.267], [8.942, 9.339, 23.37], [5.153, 9.265, 19.584], [7.465, 5.84, 21.99], [2.39, 3.315, 16.099], [0.763, 6.165, 17.717], [7.796, 7.589, 23.804], [6.35, 4.09, 22.288], [10.191, 9.339, 21.782], [9.429, 3.152, 12.679], [1.389, 1.361, 13.947], [5.396, 2.539, 17.86], [0.121, 9.864, 10.076], [0.268, 1.947, 17.803], [3.821, 4.447, 19.578], [6.961, 2.254, 14.326], [1.464, 9.74, 15.031], [5.625, 0.64, 20.159], [8.784, 8.453, 16.358], [4.474, 10.482, 16.309], [2.564, 3.182, 12.406], [5.038, 6.385, 16.354], [5.06, 2.479, 15.058], [9.54, 5.039, 13.792], [7.383, 3.543, 17.946], [1.643, 7.298, 12.72], [3.281, 6.26, 16.67], [8.424, 0.409, 17.243], [5.321, 5.83, 14.713], [5.968, 5.515, 17.587], [7.994, 2.363, 16.22], [1.221, 5.986, 14.424], [6.107, 2.617, 10.746]]}, "structure_after_r2SCAN": {"cell_angstrom": [10.5, 10.5, 29.0], "elements": "O Si Si Si O O O Si O O O O O O O Si O O Si Si O O Si O O Si O O Si O Si O Si O Si O O O Si O O O O O Si Si O O O Si O O O O Si O O Si O O O O O Si O Si O Si Si Si O O O O Hf O O O Hf Hf O Hf O Hf Hf O O Hf O O O O Hf O O O O Hf Hf O O O Hf O O Hf O O O O Hf O Hf Hf O O Hf Hf Hf O O O O O O O O O Hf O O Hf Hf Hf Hf O O O O Hf O O O O O O O Dy Dy O O O O Ge O Dy Dy Dy O Dy O O O O Ge", "tags": "000101011001010100111011011100010111100000010000100101010111101011000101121212111112222212121112122222221121222112121211212212111121221211222111111111111111111111111", "positions_angstrom": [[7.743, 0.365, 5.524], [9.655, 6.299, 8.142], [7.18, 1.645, 6.399], [6.76, 5.965, 13.621], [1.966, 5.513, 5.726], [2.64, 3.759, 9.662], [10.245, 7.582, 7.358], [1.491, 9.006, 10.031], [9.545, 1.899, 10.245], [6.762, 8.245, 5.329], [7.498, 1.3, 7.977], [5.86, 8.267, 15.861], [8.402, 5.485, 7.492], [5.276, 9.561, 11.848], [0.429, 5.288, 8.064], [6.132, 9.817, 16.224], [3.124, 0.401, 6.75], [3.268, 7.054, 7.488], [0.105, 6.057, 10.75], [2.804, 4.346, 11.149], [6.3, 6.317, 12.089], [9.973, 4.476, 5.772], [4.879, 6.288, 11.27], [3.831, 7.195, 12.03], [5.882, 6.712, 7.317], [2.268, 1.8, 12.474], [8.027, 6.942, 14.079], [7.174, 10.126, 10.091], [1.796, 0.036, 7.62], [5.55, 1.588, 6.199], [4.544, 6.226, 8.075], [1.075, 7.503, 10.322], [3.195, 3.532, 8.167], [9.408, 6.564, 9.688], [9.211, 3.223, 11.155], [9.318, 7.317, 19.018], [7.651, 3.583, 10.792], [1.057, 1.199, 8.515], [6.973, 10.341, 8.526], [4.412, 6.795, 5.19], [4.245, 4.676, 7.692], [9.366, 8.758, 5.338], [4.045, 2.17, 8.275], [4.374, 4.728, 11.357], [7.913, 9.271, 5.918], [8.308, 4.665, 6.095], [7.144, 5.593, 5.291], [2.264, 9.379, 8.666], [6.704, 1.357, 12.03], [2.872, 6.86, 5.91], [5.365, 10.351, 8.168], [4.867, 6.538, 9.64], [7.734, 9.245, 7.567], [2.55, 9.363, 11.217], [6.051, 6.814, 5.705], [1.406, 1.493, 11.158], [7.751, 3.126, 6.069], [6.746, 10.242, 11.667], [4.747, 7.63, 18.508], [3.121, 9.18, 13.641], [10.155, 6.532, 12.233], [1.903, 3.441, 7.155], [10.168, 4.426, 10.674], [0.908, 4.65, 6.632], [1.74, 5.54, 11.295], [3.731, 9.803, 12.275], [0.64, 10.018, 6.649], [0.274, 8.526, 6.158], [4.538, 0.976, 7.317], [0.391, 1.056, 10.002], [1.712, 7.989, 5.52], [7.833, 9.585, 12.623], [3.471, 1.901, 18.53], [2.58, 6.145, 21.833], [10.404, 2.731, 19.507], [10.553, 2.65, 21.627], [7.492, 4.53, 13.754], [2.581, 9.646, 21.836], [4.886, 2.867, 19.532], [5.651, 6.055, 19.486], [10.597, 8.818, 13.804], [2.807, 7.778, 18.254], [10.238, 0.705, 15.548], [4.047, 9.644, 23.234], [6.711, 0.902, 22.132], [7.826, 2.653, 21.834], [5.298, 6.151, 21.65], [6.711, 7.9, 22.132], [2.391, 1.032, 16.319], [5.342, 0.898, 23.606], [1.245, 4.3, 20.047], [8.157, 4.402, 23.65], [10.271, 8.35, 17.702], [6.664, 4.323, 19.919], [8.615, 2.06, 18.876], [7.824, 9.651, 21.837], [1.748, 8.983, 17.034], [4.046, 2.644, 23.234], [9.303, 2.65, 23.214], [10.596, 7.9, 23.581], [8.155, 0.903, 23.649], [10.552, 6.149, 21.627], [4.045, 6.145, 23.232], [5.298, 9.65, 21.65], [1.601, 7.603, 19.844], [0.87, 2.36, 15.716], [2.898, 7.894, 23.65], [10.389, 10.192, 18.322], [2.899, 4.395, 23.65], [5.342, 7.896, 23.607], [1.467, 0.895, 22.115], [10.659, 4.255, 15.582], [8.699, 8.842, 14.261], [1.466, 4.395, 22.112], [7.332, 10.398, 15.245], [2.898, 0.894, 23.655], [10.679, 5.977, 19.531], [9.303, 6.149, 23.214], [1.873, 5.371, 16.014], [1.274, 1.159, 20.043], [10.597, 4.396, 23.582], [3.443, 9.678, 18.952], [10.594, 0.9, 23.582], [5.342, 4.398, 23.608], [6.526, 7.932, 20.096], [5.299, 2.652, 21.651], [6.691, 9.922, 17.776], [9.528, 4.507, 18.821], [1.951, 0.491, 18.291], [3.636, 0.936, 12.36], [2.581, 2.644, 21.836], [4.255, 2.155, 16.399], [1.466, 7.896, 22.112], [9.302, 9.649, 23.214], [5.476, 9.542, 19.431], [7.825, 6.15, 21.835], [2.727, 3.572, 15.952], [1.073, 6.453, 17.606], [8.156, 7.899, 23.649], [6.711, 4.4, 22.133], [10.552, 9.65, 21.627], [9.395, 3.059, 12.766], [1.554, 1.491, 13.875], [5.7, 2.834, 17.704], [0.171, 9.951, 10.175], [0.66, 2.239, 17.722], [4.158, 4.769, 19.412], [7.363, 2.322, 14.16], [1.575, 9.943, 14.968], [6.002, 0.939, 19.991], [9.056, 8.674, 16.266], [4.811, 10.708, 16.168], [2.548, 3.375, 12.408], [5.328, 6.649, 16.26], [5.388, 2.582, 14.869], [9.692, 5.088, 13.75], [7.698, 3.843, 17.799], [1.75, 7.469, 12.665], [3.565, 6.535, 16.552], [8.699, 0.651, 17.158], [5.505, 5.976, 14.651], [6.313, 5.775, 17.444], [8.246, 2.585, 16.111], [1.417, 6.199, 14.372], [6.187, 2.615, 10.682]]}, "notes_on_the_results": {"known_limit": "Where our DFT code holds a lanthanide's 4f shell in the core, it uses pslibrary's PAW files with an added f projector. That projector was set by agreement with VASP, so a repeat in VASP isn't wholly independent. "}, "run_times": ["melt and quench of 2 cells with the learned potential PET-MAD, 64 runs (165 atoms): 2,456 to 5,057 s each on 4 vCPUs (AMD EPYC, Intel Xeon).", "r²SCAN relaxation in our DFT code, 128 runs (165 atoms): 150 to 1,393 s each on 16 vCPUs (AMD EPYC, Intel Xeon).", "HSE06 single point in our DFT code, 3 runs (165 atoms): 461 to 1,679 s each on 16 vCPUs (AMD EPYC, Intel Xeon)."]}